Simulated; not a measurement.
{"series": "Core levels after a step on hydroxylated monoclinic ZrO₂(001), with 7.5 bridging OH per nm²: AlL₃ binds at O–H and loses L as HL", "what_changes": "the ligand L", "about": "These values are gathered from the members' own records, and the series may have further members that aren't given here. A pair of members is compared in the methods that have both. The methods disagree on it if two put it in opposite orders, each by more than any stated margin, and it's otherwise too close to tell if one is within that margin. Signs are counted likewise. A percentage is null where the mean size is within the margin. Agreement between methods doesn't show that they're right.", "quantities": [{"quantity": "Al 2p3/2 binding energy from the clean face's vacuum level, in eV", "methods_and_checks": ["Plane-wave PAW DFT in VASP 6.6.1, as the difference of total energies with and without a core hole, corrected on a surface for the hole's periodic images. Each functional takes the same structure, which r²SCAN+rVV10 in our DFT code relaxed, mostly from a learned potential's proposal. Each element's binding energies are tied to one measured line, so the functionals' agreement on their size shows little, and it's their changes between members that test them. The runs have a frozen core, and on our test molecules r²SCAN's 2p shifts of Al, Si, P and S were on average 6 to 7% larger than all-electron PySCF's, by up to 0.6 eV, and some metals' were off by as large a share or more. A small shift whose initial- and final-state parts nearly cancel can be off by a larger one. A member with unlike atoms of an element gives the sort that its note names. Unless the quantity names an element, that atom can be of another element from one member to the next, as the one that binds comes first. Outside metals each face has its own zero, its vacuum level, so a change of binding energy between faces includes that of their potentials, and spectra wouldn't show it as it stands. Members can differ in their site and coverage, and their own records have the known errors."], "members": [{"member": "Cl (monomer)", "note": "2p3/2 of Al in AlCl2, bonded to 2 Cl, and to 3 O of the surface; its sort is unchecked against measurements", "r²SCAN": 79.18, "HSE06": 79.16, "PBEsol": 78.92}, {"member": "Et (monomer)", "note": "2p3/2 of Al in C4H10Al, bonded to 2 C, and to 2 O of the surface; its sort is unchecked against measurements", "r²SCAN": 77.34, "HSE06": 77.29, "PBEsol": 77.24}], "agreement": {"margin": 0.1, "all methods": {"on_each_member's_sign": {"agree": 2, "disagree": 0}, "on_each_pair's_order": {"agree": 1, "disagree": 0}}, "HSE06 against r²SCAN": {"on_each_member's_sign": {"agree": 2, "disagree": 0}, "on_each_pair's_order": {"agree": 1, "disagree": 0}, "mean_difference": -0.035, "mean_absolute_difference_as_percent_of_the_mean_size": 0.0, "mean_absolute_difference_in_changes_between_members_as_percent_of_their_mean_size": 1.6}, "PBEsol against r²SCAN": {"on_each_member's_sign": {"agree": 2, "disagree": 0}, "on_each_pair's_order": {"agree": 1, "disagree": 0}, "mean_difference": -0.18, "mean_absolute_difference_as_percent_of_the_mean_size": 0.2, "mean_absolute_difference_in_changes_between_members_as_percent_of_their_mean_size": 8.7}}}, {"quantity": "shift from the substrate's own line, of a surface atom that the species has changed, in eV", "methods_and_checks": ["Plane-wave PAW DFT in VASP 6.6.1, as the difference of total energies with and without a core hole, corrected on a surface for the hole's periodic images. Each functional takes the same structure, which r²SCAN+rVV10 in our DFT code relaxed, mostly from a learned potential's proposal. Each element's binding energies are tied to one measured line, so the functionals' agreement on their size shows little, and it's their changes between members that test them. The runs have a frozen core, and on our test molecules r²SCAN's 2p shifts of Al, Si, P and S were on average 6 to 7% larger than all-electron PySCF's, by up to 0.6 eV, and some metals' were off by as large a share or more. A small shift whose initial- and final-state parts nearly cancel can be off by a larger one. A member with unlike atoms of an element gives the sort that its note names. Unless the quantity names an element, that atom can be of another element from one member to the next, as the one that binds comes first. Outside metals each face has its own zero, its vacuum level, so a change of binding energy between faces includes that of their potentials, and spectra wouldn't show it as it stands. Members can differ in their site and coverage, and their own records have the known errors."], "members": [{"member": "Cl (monomer)", "note": "1s of surface O bonded to 2 Zr, and to Al of the species; the mean of 1 at 0.05 and 1 at 0.49 in r²SCAN; its sort is unchecked against measurements", "r²SCAN": 0.27, "HSE06": 0.27, "PBEsol": 0.25}, {"member": "Et (monomer)", "note": "1s of surface O bonded to 2 Zr, and to Al of the species; the mean of 1 at -0.30 and 1 at 0.21 in r²SCAN; its sort is unchecked against measurements", "r²SCAN": -0.05, "HSE06": -0.07, "PBEsol": -0.04}], "agreement": {"margin": 0.1, "all methods": {"on_each_member's_sign": {"agree": 1, "disagree": 0, "too_close_to_tell": 1}, "on_each_pair's_order": {"agree": 1, "disagree": 0}}, "HSE06 against r²SCAN": {"on_each_member's_sign": {"agree": 1, "disagree": 0, "too_close_to_tell": 1}, "on_each_pair's_order": {"agree": 1, "disagree": 0}, "mean_difference": -0.01, "mean_absolute_difference_as_percent_of_the_mean_size": 6.3, "mean_absolute_difference_in_changes_between_members_as_percent_of_their_mean_size": 6.3}, "PBEsol against r²SCAN": {"on_each_member's_sign": {"agree": 1, "disagree": 0, "too_close_to_tell": 1}, "on_each_pair's_order": {"agree": 1, "disagree": 0}, "mean_difference": -0.005, "mean_absolute_difference_as_percent_of_the_mean_size": 9.4, "mean_absolute_difference_in_changes_between_members_as_percent_of_their_mean_size": 9.4}}}]}